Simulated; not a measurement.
{"title": "NF₃ breaking its N–F bond, on bare RuO₂(110)", "sort": "an etchant's dissociation", "process": "chemical etching, by neutral molecules or atoms in a vacuum, with no ions, light or solvent", "equation": "the surface + NF₃(g) → F (on 1 Ru) + NF₂ (on 1 Ru)", "notation": "A star marks an atom that is bound to the rest of the solid, a dot a dangling bond, and (g) one molecule or atom in the gas.", "surface": "bare RuO₂(110).", "molecules": ["NF₃, nitrogen trifluoride"], "series": [{"series": "A molecule breaks one of its bonds on a bare surface (the surface: bare RuO₂(110))", "what_changes": "the etchant", "here": "NF₃"}, {"series": "A molecule breaks one of its bonds on a bare surface (the etchant: NF₃)", "what_changes": "the surface and its site", "here": "bare RuO₂(110)"}], "method": {"slab": "The slab was cut from the bulk crystal, with 3 trilayers. The lowest is held at the bulk's places. For this record DFT relaxed all but the 36 held atoms of the slab's 108 (Ru₃₆O₇₂), in a periodic cell of 11.25 by 11.25 Å at 112° (1.18 nm²) that is 25 Å high.", "dft": "Plane-wave PAW DFT, with a cutoff of 570 eV (around which the plane waves fade out), a 3×3 mesh of k-points centred on Γ, Gaussian smearing of 0.2 eV and a dipole correction. Each gas is one molecule in a box, at the same cutoff. Structures were converged on r²SCAN+rVV10's own forces, to 0.03 eV/Å unless a doubt says otherwise, by our optimiser, in which a learned potential only chooses the next point. Each energy is then a single point with a search for lower electronic states, magnetic ones included. That search keeps the metal's magnetic order.", "search": "Paths were searched with the potential PET-MAD (PET-MAD-S 1.6, learned from r²SCAN without spin), with D3(BJ) added. From 3 choices of reacting atoms it relaxed 112 poses with the bonds half made, tried to climb from 16 of them to saddles, and drove the bonds from 10 other starts, and found 10 paths, repeats included. The choices were of these sorts: with only F drawn to Ru; with F drawn to Ru and N to O; with F drawn to Ru and N to Ru. 6 of the lowest paths were then tried in DFT. The record gives one that runs downhill from the gas if there is one, and otherwise the lowest, preferring those without side reactions. Each saddle has a negative curvature in DFT, and was followed down on both sides. A lower path, or another reaction altogether, may exist. Any barrier between the gas and the path's start wasn't searched for in DFT. Beside those counts, a second search from 40 new starts, with another learned potential, offered DFT no further path. The lowest product was sought from poses of the whole gas, and then by 590 relaxations in another learned potential, with the fragments set down at random sites or as in like cases' products. DFT relaxed 6 of the forms that those searches gave. The times that are listed leave out those searches' runs on the potentials.", "zero_point_terms": "They are harmonic, from the vibrations of 10 atoms at and around the reacting bonds, with all the others held.", "warnings": "The optimiser's points go through the program's interface for dynamics, which can warn of a trajectory's energy whenever the search jumps to an unrelated structure. A real change of electronic state at a given structure shows against its single point, and is then listed as a doubt."}, "known_errors": ["This sort of step hasn't been checked against measurements. Where 17 saddles from the same search were set against experiments, mostly for small molecules on silicon and metals, r²SCAN+rVV10's energy from the gas was off by 0.38 eV on average (70% of their mean size), and too low in 16. In a related check of 14 measured bonds of H, O, Cl and I atoms to metals, r²SCAN+rVV10 overbound by a mean 12% (28% in the four with a halogen), where RPBE erred by 5%.", "In a random 44 steps with a whole barrier, a harder search from another seed moved that by a mean 0.04 eV (3%), and lowered no highest saddle by over 0.05 eV, but in two it found only a barrier 0.3 or 0.5 eV (5 or 48%) higher. Of eight with a partial or stray path, it lowered one by 1.05 eV (75% of those barriers' mean). Of 11 with no barrier, it gave a saddle in one. ", "Energies are electronic ones, extrapolated to no smearing, with no zero-point, thermal or entropy terms and no spin–orbit coupling. They hold for this slab and coverage, and the slab's size wasn't varied for this case."], "reacting_bonds": {"mechanism_searched": "One N–F bond parts. The halves were drawn towards open atoms of the surface, but are free to end anywhere, or to part further.", "site_and_mechanism": "with only F drawn to Ru", "bonds_to_break": ["F110–N109"], "pairs_that_the_search_drew_together": ["Ru79–F110"]}, "outcome": "One saddle was found on the path. The lowest product found with no other bond of the gas parted is another form of F (on 1 Ru) + NF₂ (on 1 Ru).", "values": [{"quantity": "barrier", "definition": "The energy of the saddle less that of the path's start.", "eV": {"r²SCAN+rVV10": 0.22, "rev-vdW-DF2": 0.07, "RPBE": 0.2}, "agreement": "The slab's 2 methods with dispersion span 0.15 eV, or 68% of r²SCAN+rVV10's value.", "zero_point_term_to_add_eV": {"r²SCAN+rVV10": -0.04}}, {"quantity": "saddle's energy from the gas", "definition": "The energy of the saddle less that of the reactants apart. It's negative where the saddle lies below the gas's level.", "eV": {"r²SCAN+rVV10": -0.6, "rev-vdW-DF2": -0.63, "RPBE": 0.32}, "zero_point_term_to_add_eV": {"r²SCAN+rVV10": 0.02}}, {"quantity": "reverse barrier", "definition": "The energy of the saddle less that of the path's end.", "eV": {"r²SCAN+rVV10": 2.22, "rev-vdW-DF2": 1.96, "RPBE": 1.92}, "agreement": "The slab's 2 methods with dispersion span 0.26 eV, or 12% of r²SCAN+rVV10's value.", "zero_point_term_to_add_eV": {"r²SCAN+rVV10": -0.03}}, {"quantity": "largest rise", "definition": "Each method's own largest rise from one state to a later one, between the reactants and the products, among the states that it calculated. In r²SCAN+rVV10 it's from the path's start to the saddle.", "eV": {"r²SCAN+rVV10": 0.22, "rev-vdW-DF2": 0.07, "RPBE": 0.32}, "agreement": "The slab's 2 methods with dispersion span 0.15 eV, or 68% of r²SCAN+rVV10's value.", "zero_point_term_to_add_eV": {"r²SCAN+rVV10": -0.04}}, {"quantity": "adsorption energy", "definition": "The energy of the path's start less that of the reactants apart. It's negative where the gas binds, before it reacts. Only places near the reacting sites were searched.", "eV": {"r²SCAN+rVV10": -0.82, "rev-vdW-DF2": -0.7, "RPBE": 0.11}, "zero_point_term_to_add_eV": {"r²SCAN+rVV10": 0.05}}, {"quantity": "reaction energy", "definition": "The energy of the path's end less that of the reactants apart. It's negative where the step releases energy. The product is the minimum in which this path ends, and may not be the lowest.", "eV": {"r²SCAN+rVV10": -2.82, "rev-vdW-DF2": -2.59, "RPBE": -1.6}, "zero_point_term_to_add_eV": {"r²SCAN+rVV10": 0.05}}, {"quantity": "reaction energy to the lowest product found", "definition": "The energy of the same bond's splitting, to the lowest product of a separate search over sites and conformers, which a learned potential proposed and DFT relaxed. No path to that product was calculated. This case's series take this value. In it N109 is bonded to F111, F112 and Ru80; F110 is bonded to Ru84.", "eV": {"r²SCAN+rVV10": -2.92, "rev-vdW-DF2": -2.74, "RPBE": -1.82}}], "rate_constants": {"about": "log₁₀ of rates in s⁻¹ over one saddle at one site, by harmonic transition-state theory. Each takes its method's energies, and r²SCAN+rVV10's quantum vibrations of the atoms that the zero-point terms cover, with those under 50 cm⁻¹ raised to that. The spread is that of the methods with dispersion. It isn't the whole error, since tunnelling, other paths, anharmonic motion and the other atoms' entropy are left out. None is given where a barrier is too low for the theory, or from a molecule that the method binds by under 3kT. They haven't been checked against measurements, and aren't rates of growth or etching.", "tables": [{"of": "From the gas over the saddle. It's for a free site and an ideal gas at 1 Torr, and holds while adsorbed molecules mostly desorb again. None is given where they would mostly fill the site.", "rates": [{"celsius": 600, "log10_per_second": {"r²SCAN+rVV10": 4.3, "rev-vdW-DF2": 4.5, "RPBE": -1.0}, "spread_in_decades": 0.2}]}, {"of": "From the path's start over the saddle. The molecule can desorb instead, so this doesn't rank gases by how readily they react.", "rates": [{"celsius": 25, "log10_per_second": {"r²SCAN+rVV10": 9.3, "rev-vdW-DF2": 11.8, "RPBE": null}, "spread_in_decades": 2.5}, {"celsius": 250, "log10_per_second": {"r²SCAN+rVV10": 10.7, "rev-vdW-DF2": null, "RPBE": null}}, {"celsius": 600, "log10_per_second": {"r²SCAN+rVV10": 11.5, "rev-vdW-DF2": 12.3, "RPBE": null}, "spread_in_decades": 0.8}]}, {"of": "Backwards from the path's end over the saddle.", "rates": [{"celsius": 25, "log10_per_second": {"r²SCAN+rVV10": -24.5, "rev-vdW-DF2": -20.1, "RPBE": -19.3}, "spread_in_decades": 4.4}, {"celsius": 250, "log10_per_second": {"r²SCAN+rVV10": -8.4, "rev-vdW-DF2": -5.9, "RPBE": -5.5}, "spread_in_decades": 2.5}, {"celsius": 600, "log10_per_second": {"r²SCAN+rVV10": 0.1, "rev-vdW-DF2": 1.6, "RPBE": 1.9}, "spread_in_decades": 1.5}]}]}, "notes": ["In the potential, 2 of the 10 paths that were found reached the product with no saddle.", "In rev-vdW-DF2 the atoms' moments differ much from r²SCAN+rVV10's in the surface before the step, the path's start, the saddle and the path's end.", "In RPBE the atoms' moments differ much from r²SCAN+rVV10's in the surface before the step, the path's start, the saddle and the path's end."], "states": {"about": "All of these are r²SCAN+rVV10's, unless a key names another method. An atom's number is its place in the cell, and a bonded neighbour is any atom within about 1.3 times the sum of the covalent radii, which at a saddle can be a mere contact. Energies count from the surface before the step, with any arriving gas far away. An imaginary wavenumber is from DFT's curvature along a direction that the optimiser's model gave, so its size is a lower limit. Atoms' moments are Hirshfeld's. Where a molecule has no bound empty level, its LUMO is a state of its box. A d band's centre is taken from 10 eV below the Fermi level to 5 eV above. The dipole is the whole cell's, and is positive where its positive end is on top.", "in_order": [{"state": "the surface before the step", "is": "a minimum", "bonded_neighbours_Å": {"Ru79": "O67 1.85, O101 1.97, O93 1.97, O100 1.97, O91 1.97"}, "bader_charges_e": {"Ru79": 1.74}, "moments_muB": {"cell": 10.12, "Ru79": -0.88}, "work_function_eV": 5.67, "d_band_centres_from_the_fermi_level_eV": {"Ru79": -1.42}, "cell's_moment_by_method_muB": {"r²SCAN+rVV10": 10.1, "rev-vdW-DF2": 6.4, "RPBE": 7.6}, "dipole_e_Å": 0.07}, {"state": "the arriving gas", "is": "a molecule of NF₃", "lengths_Å": {"F110–N109": 1.38}, "bonded_neighbours_Å": {"N109": "F111 1.38, F112 1.38, F110 1.38", "F110": "N109 1.38"}, "bader_charges_e": {"N109": 0.88, "F110": -0.29}, "homo_lumo_gap_eV": {"r²SCAN+rVV10": 8.08}}, {"state": "the path's start", "is": "a minimum", "energy_eV": -0.82, "lengths_Å": {"F110–N109": 1.38, "Ru79–F110": 3.41}, "bonded_neighbours_Å": {"Ru79": "O67 1.85, O100 1.97, O93 1.97, O101 1.97, O91 1.97", "N109": "F111 1.36, F112 1.36, F110 1.38, Ru81 2.22", "F110": "N109 1.38"}, "bader_charges_e": {"Ru79": 1.74, "N109": 0.8, "F110": -0.27, "sum over the atoms from the gas": 0.03}, "moments_muB": {"cell": 10.32, "Ru79": -0.87, "N109": -0.01, "F110": 0.0}, "work_function_eV": 5.43, "dipole_e_Å": 0.24, "other_bonds_since_the_reactants": "Ru81–N109 formed"}, {"state": "the saddle", "is": "a saddle", "energy_eV": -0.6, "lengths_Å": {"F110–N109": 1.61, "Ru79–F110": 2.73}, "imaginary_wavenumber_per_cm": 327, "bonded_neighbours_Å": {"Ru79": "O67 1.86, O100 1.95, O93 1.95, O91 1.98, O101 1.98", "N109": "F112 1.35, F111 1.35, F110 1.61, Ru81 2.01", "F110": "N109 1.61"}, "bader_charges_e": {"Ru79": 1.78, "N109": 0.67, "F110": -0.37, "sum over the atoms from the gas": -0.19}, "moments_muB": {"cell": 10.99, "Ru79": -0.89, "N109": 0.02, "F110": 0.02}, "work_function_eV": 5.73, "dipole_e_Å": 0.04, "other_bonds_since_the_reactants": "Ru81–N109 formed"}, {"state": "the path's end", "is": "a minimum", "energy_eV": -2.82, "lengths_Å": {"F110–N109": 3.31, "Ru79–F110": 1.87}, "bonded_neighbours_Å": {"Ru79": "F110 1.87, O67 1.94, O100 1.95, O93 1.97, O101 1.99, O91 1.99", "N109": "F112 1.33, F111 1.37, Ru81 1.85", "F110": "Ru79 1.87"}, "bader_charges_e": {"Ru79": 2.0, "N109": 0.37, "F110": -0.58, "sum over the atoms from the gas": -0.75}, "moments_muB": {"cell": 10.82, "Ru79": -1.14, "N109": -0.01, "F110": -0.13}, "work_function_eV": 6.15, "dipole_e_Å": -0.24, "other_bonds_since_the_reactants": "Ru81–N109 formed"}]}, "structures": {"about": "Positions in Å of the reacting groups and the atoms that hold them, with the vacuum along +z. The minima and saddles are r²SCAN+rVV10's. The slab is periodic in its plane, so two bonded atoms may be printed a cell apart.", "the path's start": "O67 7.88 6.10 11.56; Ru79 7.89 6.10 13.41; Ru81 5.31 7.84 13.51; O91 9.85 6.23 13.62; O93 7.29 7.96 13.60; O100 5.93 5.96 13.60; O101 8.49 4.23 13.61; N109 5.32 7.84 15.73; F110 6.35 7.13 16.29; F111 5.42 9.05 16.34; F112 4.22 7.30 16.33", "the saddle": "O67 7.90 6.09 11.57; Ru79 7.87 6.11 13.43; Ru81 5.34 7.82 13.57; O91 9.84 6.23 13.62; O93 7.32 7.98 13.51; O100 5.93 5.93 13.51; O101 8.48 4.24 13.62; N109 5.58 7.66 15.55; F110 6.88 6.78 15.89; F111 5.87 8.74 16.31; F112 4.68 6.99 16.31", "the path's end": "O67 7.89 6.09 11.60; Ru79 7.89 6.10 13.54; Ru81 5.31 7.85 13.59; O91 9.88 6.23 13.55; O93 7.30 7.97 13.56; O100 5.94 5.95 13.56; O101 8.51 4.21 13.56; N109 5.14 7.77 15.43; F110 7.98 6.08 15.41; F111 4.12 8.38 16.11; F112 5.66 6.92 16.32"}, "notes_on_the_results": {"doubts": ["This slab's lowest state is magnetic in r²SCAN+rVV10, and more weakly so in RPBE, which wasn't checked against a measurement."]}, "run_times": ["search for the step's paths with the learned potential PET-MAD and D3(BJ) (112 atoms): 1,846 s on 16 vCPUs (AMD EPYC).", "starts for a second search with the learned potential PET-MAD and D3(BJ) (112 atoms): 351 s on 8 vCPUs (AMD EPYC).", "searches for saddles and their ends with a learned potential, and not DFT (112 atoms): 40 s on one shared H100.", "r²SCAN+rVV10 relaxation, with the learned potential PET-MAD choosing the steps, 8 runs (108 to 112 atoms): 1,001 to 1,548 s each on 32 vCPUs (AMD EPYC 9755, Intel Xeon, Intel Xeon 6975P-C, Intel Xeon Platinum 8488C).", "r²SCAN+rVV10 single point, with a search for lower electronic states, 11 runs (108 to 112 atoms): 381 to 828 s each on 32 vCPUs (AMD EPYC, AMD EPYC 9755, Intel Xeon, Intel Xeon 6975P-C).", "r²SCAN+rVV10 relaxation of a molecule in the DFT code, with the learned potential PET-MAD choosing the steps (4 atoms): 17 s on 8 vCPUs (AMD EPYC).", "r²SCAN+rVV10 single point of a molecule in the DFT code, with a search for lower electronic states (4 atoms): 14 s on 8 vCPUs (AMD EPYC).", "r²SCAN+rVV10 search for saddles and their ends in the DFT code, with the learned potential PET-MAD choosing the steps (112 atoms): 8,564 s on 32 vCPUs (AMD EPYC).", "rev-vdW-DF2 single point, with a search for lower electronic states, 2 runs (108 to 112 atoms): 358 to 669 s each on 32 vCPUs (AMD EPYC, AMD EPYC 9755).", "RPBE single point, with a search for lower electronic states, 2 runs (108 to 112 atoms): 225 to 624 s each on 32 vCPUs (AMD EPYC, AMD EPYC 9755).", "rev-vdW-DF2 single point of a molecule in the DFT code, with a search for lower electronic states (4 atoms): 11 s on 8 vCPUs (AMD EPYC).", "RPBE single point of a molecule in the DFT code, with a search for lower electronic states (4 atoms): 6 s on 8 vCPUs (AMD EPYC).", "rev-vdW-DF2 single points on 3 structures in the DFT code, with a search for lower electronic states (112 atoms): 1,417 s on 32 vCPUs (Intel Xeon).", "RPBE single points on 3 structures in the DFT code, with a search for lower electronic states (112 atoms): 1,282 s on 32 vCPUs (Intel Xeon).", "r²SCAN+rVV10 force constants by finite differences in the DFT code, 4 runs (108 to 112 atoms): 2,368 to 6,142 s each on 32 vCPUs (AMD EPYC, Intel Xeon).", "r²SCAN+rVV10 force constants by finite differences in the DFT code (4 atoms): 47 s on 8 vCPUs (AMD EPYC)."]}